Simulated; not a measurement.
{"material": "amorphous Al₀.₇Be₀.₃O₁.₁₆N₀.₁₃ on GaN", "family": "amorphous insulators on GaN and silicon carbide", "design": {"channel": "GaN", "host": "Al", "guest": "Be", "share": 0.3, "nitrogen": 0.1}, "what": "one cell of amorphous Al₀.₇Be₀.₃O₁.₁₆N₀.₁₃", "formula": "Al42Be18N8O69", "method": "Quenched from the melt with the learned potential PET-MAD, which also gave the vibrations, and relaxed with its cell in r²SCAN (our DFT code). The gap with vibrations is from one snapshot, so its difference from the gap at rest is noisy. A gap is at Γ. It passes over one filled level for every 20 anions, and up to as many empty ones that are spread over fewer than ten atoms. The optical permittivity is from r²SCAN in VASP.", "check_against_measurements": {"summary": "Barriers for holes were compared with 18 photoemission values from three groups, mostly of simple oxides on GaN. A change of insulator within one group's values was 0.63 eV off, against 1.03 eV for predicting no change, but among the metal oxides alone it was hardly better than predicting no change. Barriers for electrons failed the same check (1.6 eV off, no better than no change), and oxynitrides, the interface's own dipole and the other properties are unchecked.", "properties": {"barrier for holes": {"bar": "missed, with an error in a change of 0.63 eV, where 0.5 was allowed and predicting no change gives 1.03", "least_change_taken_as_resolved": "0.65 eV"}}, "failed": {"barrier for electrons": "an error in a change of 1.63 eV, against a bar of 0.50 and 1.60 for predicting no change"}}, "known_limit": "Against 12 measured cases on GaN and SiC, ten of this method's conduction edges were within about 0.8 eV, as often high as low. MgO's was about 3 eV too low, and that of an oxide of Al and Ti 1.5 eV too high. So a change in the barrier for electrons between insulators was no better than predicting none.", "caveats": ["By our own rule, a cell is partly crystallised if its cations' strongest Bragg peak is over half a perfect crystal's. Glassy ones have 0.15 to 0.4 of it, and some lie between.", "The hybrid's gaps of these glasses can miss those of real films by about 2 eV either way. Silica's is 9.9 eV against a measured 8.9 (Afanas'ev and Stesmans, 2000), and MgO's barriers on GaN are 2.3 eV for holes and 0.1 for electrons, against a measured 1.2 and 2.8 (Supardan and colleagues, 2019)."], "quench_ps": 14.7, "partly_crystallised": false, "gap_ev": {"r2scan": 3.902, "hse06": 4.901, "dielectric_dependent_pbe0": 6.602, "dielectric_dependent_pbe0_with_vibrations": 6.2}, "cations": {"Al": {"anions_around": 4.262, "median_bond_angstrom": 1.803}, "Be": {"anions_around": 3.556, "median_bond_angstrom": 1.626}}, "largest_force_left_ev_angstrom": 0.067, "structure_from_learned_potential": {"lattice_angstrom": [[11.434, 0.0, 0.0], [0.0, 11.434, 0.0], [0.0, 0.0, 11.434]], "sites_fractional": [["Al", 0.7263, 0.9852, 0.286], ["O", 0.716, 0.3537, 0.3515], ["N", 0.8245, 0.9837, 0.7034], ["Al", 0.3173, 0.0275, 0.0861], ["O", 0.643, 0.1248, 0.7362], ["O", 0.8445, 0.8974, 0.2922], ["O", 0.1453, 0.1596, 0.438], ["O", 0.1239, 0.4847, 0.9326], ["Al", 0.5776, 0.0874, 0.4613], ["Al", 0.2905, 0.9113, 0.3232], ["O", 0.446, 0.5729, 0.188], ["O", 0.0193, 0.7185, 0.3964], ["O", 0.714, 0.3809, 0.6031], ["O", 0.7271, 0.5857, 0.7609], ["Al", 0.7571, 0.2502, 0.9741], ["O", 0.6233, 0.2003, 0.0402], ["O", 0.0399, 0.9477, 0.5536], ["Al", 0.1409, 0.7092, 0.7243], ["Be", 0.4923, 0.0506, 0.235], ["O", 0.4321, 0.9415, 0.0294], ["O", 0.4162, 0.3175, 0.984], ["O", 0.9851, 0.1281, 0.2909], ["Al", 0.7554, 0.8166, 0.9414], ["Al", 0.2199, 0.3802, 0.2866], ["Al", 0.1584, 0.6288, 0.4427], ["Al", 0.3291, 0.0471, 0.8125], ["Al", 0.5139, 0.8622, 0.1452], ["Al", 0.1012, 0.1309, 0.9536], ["O", 0.1835, 0.7949, 0.9652], ["Be", 0.6692, 0.1076, 0.1252], ["Al", 0.3131, 0.6266, 0.2624], ["O", 0.2011, 0.6401, 0.1435], ["Al", 0.9929, 0.5559, 0.902], ["O", 0.0919, 0.855, 0.7558], ["Be", 0.982, 0.2531, 0.6369], ["O", 0.5226, 0.4681, 0.8186], ["Al", 0.9981, 0.4205, 0.4219], ["O", 0.3087, 0.4184, 0.7843], ["O", 0.5274, 0.7054, 0.4306], ["Al", 0.0663, 0.0264, 0.1996], ["Be", 0.2793, 0.3086, 0.0173], ["O", 0.6438, 0.9493, 0.4187], ["Al", 0.7695, 0.1185, 0.642], ["Al", 0.5857, 0.6431, 0.1073], ["Al", 0.0195, 0.8001, 0.5292], ["Be", 0.2346, 0.1361, 0.3382], ["Be", 0.426, 0.2294, 0.2578], ["O", 0.4879, 0.0662, 0.5824], ["O", 0.0475, 0.865, 0.1652], ["O", 0.0646, 0.5155, 0.5228], ["O", 0.0128, 0.0184, 0.8705], ["Al", 0.4856, 0.8467, 0.9112], ["Al", 0.5782, 0.4174, 0.303], ["N", 0.2226, 0.0259, 0.2259], ["O", 0.1481, 0.7221, 0.5717], ["O", 0.4958, 0.2992, 0.6611], ["N", 0.9991, 0.1003, 0.0717], ["Be", 0.9104, 0.0284, 0.9793], ["O", 0.0724, 0.3435, 0.3106], ["O", 0.5159, 0.1437, 0.334], ["O", 0.3589, 0.5452, 0.9755], ["Al", 0.8522, 0.6188, 0.0624], ["Be", 0.7725, 0.4687, 0.3123], ["O", 0.2547, 0.3964, 0.1216], ["O", 0.666, 0.7936, 0.6316], ["O", 0.7222, 0.3453, 0.8543], ["N", 0.9394, 0.289, 0.4902], ["Be", 0.7971, 0.8465, 0.6795], ["O", 0.824, 0.7817, 0.8115], ["Al", 0.9901, 0.992, 0.7079], ["Al", 0.4366, 0.3269, 0.8088], ["Be", 0.0306, 0.217, 0.3888], ["O", 0.494, 0.7092, 0.8008], ["Al", 0.165, 0.3767, 0.8212], ["Be", 0.5159, 0.581, 0.4828], ["N", 0.2325, 0.038, 0.9425], ["O", 0.3037, 0.2515, 0.3076], ["O", 0.3944, 0.9036, 0.7962], ["Al", 0.6748, 0.4909, 0.8868], ["O", 0.6063, 0.7565, 0.218], ["O", 0.5218, 0.452, 0.4419], ["O", 0.7676, 0.1184, 0.2163], ["O", 0.8524, 0.2353, 0.6971], ["O", 0.5344, 0.5692, 0.6136], ["O", 0.2614, 0.0368, 0.671], ["O", 0.2836, 0.9909, 0.456], ["O", 0.7433, 0.7089, 0.4054], ["Be", 0.6404, 0.6741, 0.3167], ["N", 0.2925, 0.754, 0.3608], ["Al", 0.9025, 0.1862, 0.1715], ["Al", 0.4518, 0.4553, 0.0759], ["Al", 0.3899, 0.5653, 0.824], ["Al", 0.6077, 0.6691, 0.7046], ["O", 0.8881, 0.7596, 0.6045], ["O", 0.0505, 0.132, 0.6627], ["Al", 0.7154, 0.0256, 0.8272], ["O", 0.8743, 0.6877, 0.1974], ["O", 0.7976, 0.1024, 0.9337], ["O", 0.9936, 0.6661, 0.0142], ["O", 0.8876, 0.514, 0.3562], ["Al", 0.6482, 0.8042, 0.4797], ["Al", 0.8958, 0.8408, 0.166], ["O", 0.0593, 0.3678, 0.7113], ["Al", 0.1489, 0.0643, 0.5559], ["O", 0.2884, 0.6719, 0.758], ["N", 0.2424, 0.5205, 0.3553], ["O", 0.5981, 0.5045, 0.0282], ["O", 0.8491, 0.5147, 0.9491], ["Al", 0.7816, 0.2979, 0.4823], ["O", 0.505, 0.75, 0.0305], ["O", 0.4242, 0.1657, 0.8051], ["O", 0.847, 0.2992, 0.0857], ["Al", 0.2232, 0.5282, 0.0421], ["Al", 0.5638, 0.4156, 0.5944], ["O", 0.6125, 0.9905, 0.1712], ["O", 0.7236, 0.6922, 0.0232], ["Al", 0.1379, 0.9136, 0.8898], ["O", 0.4312, 0.9293, 0.2598], ["O", 0.7099, 0.1584, 0.5039], ["Be", 0.4964, 0.2333, 0.0671], ["O", 0.6377, 0.9063, 0.8928], ["O", 0.497, 0.3431, 0.1947], ["Be", 0.384, 0.7771, 0.7229], ["Be", 0.5139, 0.16, 0.6926], ["Be", 0.0447, 0.491, 0.6536], ["Al", 0.1096, 0.7483, 0.0839], ["Be", 0.3945, 0.7591, 0.4585], ["O", 0.667, 0.5439, 0.2613], ["Be", 0.7614, 0.3274, 0.7243], ["Al", 0.3681, 0.9683, 0.5818], ["O", 0.421, 0.1404, 0.1394], ["N", 0.0136, 0.5998, 0.7503], ["O", 0.3995, 0.816, 0.5847], ["O", 0.8515, 0.8994, 0.0294], ["Al", 0.868, 0.6628, 0.7263], ["O", 0.1785, 0.2662, 0.9309], ["Al", 0.8825, 0.67, 0.3509]]}, "structure_after_r2scan": {"lattice_angstrom": [[11.36, -0.116, 0.075], [-0.116, 11.493, -0.023], [0.075, -0.023, 11.386]], "sites_fractional": [["Al", 0.7274, 0.9904, 0.286], ["O", 0.7189, 0.3533, 0.3503], ["N", 0.8235, 0.9836, 0.7014], ["Al", 0.3165, 0.0269, 0.0884], ["O", 0.6434, 0.1238, 0.7363], ["O", 0.8472, 0.9068, 0.2889], ["O", 0.1474, 0.1616, 0.4392], ["O", 0.1222, 0.4823, 0.9323], ["Al", 0.5757, 0.0866, 0.4624], ["Al", 0.2872, 0.912, 0.3276], ["O", 0.445, 0.5745, 0.185], ["O", 0.0217, 0.7215, 0.3966], ["O", 0.7155, 0.3814, 0.6022], ["O", 0.7267, 0.5856, 0.7596], ["Al", 0.7612, 0.2515, 0.9726], ["O", 0.6255, 0.2027, 0.0406], ["O", 0.0415, 0.9478, 0.5551], ["Al", 0.141, 0.7079, 0.7262], ["Be", 0.4914, 0.0513, 0.2361], ["O", 0.4307, 0.9412, 0.0311], ["O", 0.4171, 0.3165, 0.9844], ["O", 0.9858, 0.13, 0.2924], ["Al", 0.7535, 0.8174, 0.9401], ["Al", 0.2225, 0.3834, 0.2863], ["Al", 0.1612, 0.6329, 0.442], ["Al", 0.3301, 0.046, 0.8164], ["Al", 0.5136, 0.8628, 0.1463], ["Al", 0.1017, 0.129, 0.9545], ["O", 0.1844, 0.7953, 0.964], ["Be", 0.6705, 0.1104, 0.1246], ["Al", 0.3136, 0.6288, 0.261], ["O", 0.2013, 0.64, 0.1422], ["Al", 0.9909, 0.5522, 0.9037], ["O", 0.0909, 0.8518, 0.7568], ["Be", 0.9831, 0.2539, 0.6353], ["O", 0.5242, 0.4662, 0.8164], ["Al", 0.0006, 0.422, 0.4201], ["O", 0.3097, 0.4151, 0.7834], ["O", 0.5241, 0.7026, 0.4313], ["Al", 0.0635, 0.0251, 0.2023], ["Be", 0.2794, 0.3087, 0.0167], ["O", 0.6415, 0.9492, 0.4177], ["Al", 0.7707, 0.1172, 0.6399], ["Al", 0.5807, 0.645, 0.1033], ["Al", 0.0224, 0.8004, 0.5316], ["Be", 0.2311, 0.1415, 0.3335], ["Be", 0.4272, 0.2302, 0.2577], ["O", 0.4863, 0.0637, 0.585], ["O", 0.0476, 0.8638, 0.1637], ["O", 0.0641, 0.5175, 0.5228], ["O", 0.0137, 0.0182, 0.8693], ["Al", 0.4834, 0.8475, 0.9115], ["Al", 0.5817, 0.415, 0.3039], ["N", 0.2212, 0.0271, 0.23], ["O", 0.1491, 0.7229, 0.5732], ["O", 0.4972, 0.2959, 0.6601], ["N", 0.9991, 0.0972, 0.0735], ["Be", 0.9093, 0.0281, 0.9801], ["O", 0.074, 0.3443, 0.3082], ["O", 0.5143, 0.1444, 0.3363], ["O", 0.3599, 0.5433, 0.9733], ["Al", 0.8479, 0.62, 0.0634], ["Be", 0.7759, 0.4686, 0.3108], ["O", 0.2568, 0.3985, 0.1202], ["O", 0.6654, 0.7926, 0.6296], ["O", 0.7234, 0.3449, 0.8534], ["N", 0.941, 0.2905, 0.4896], ["Be", 0.7965, 0.8455, 0.6789], ["O", 0.8222, 0.7826, 0.8098], ["Al", 0.9897, 0.9938, 0.7073], ["Al", 0.4375, 0.3256, 0.8081], ["Be", 0.0314, 0.2178, 0.3907], ["O", 0.4933, 0.7087, 0.8004], ["Al", 0.164, 0.375, 0.8206], ["Be", 0.5116, 0.578, 0.4824], ["N", 0.2319, 0.0372, 0.9465], ["O", 0.3035, 0.2548, 0.3046], ["O", 0.393, 0.9024, 0.7965], ["Al", 0.6759, 0.4895, 0.8861], ["O", 0.6047, 0.7558, 0.2172], ["O", 0.5226, 0.4492, 0.4424], ["O", 0.7672, 0.1244, 0.2173], ["O", 0.8522, 0.2354, 0.696], ["O", 0.5327, 0.5676, 0.6135], ["O", 0.2595, 0.0372, 0.6769], ["O", 0.279, 0.9858, 0.4639], ["O", 0.7437, 0.7112, 0.4035], ["Be", 0.6452, 0.6727, 0.3119], ["N", 0.2901, 0.7542, 0.3616], ["Al", 0.9062, 0.1883, 0.1714], ["Al", 0.4497, 0.4546, 0.0761], ["Al", 0.3906, 0.5621, 0.8212], ["Al", 0.6081, 0.6679, 0.7041], ["O", 0.8887, 0.7583, 0.6041], ["O", 0.0507, 0.134, 0.6611], ["Al", 0.715, 0.0262, 0.8267], ["O", 0.8706, 0.6906, 0.1984], ["O", 0.7984, 0.1024, 0.9339], ["O", 0.9934, 0.6622, 0.0163], ["O", 0.8915, 0.5157, 0.3547], ["Al", 0.6458, 0.8038, 0.4779], ["Al", 0.894, 0.842, 0.1645], ["O", 0.0591, 0.3683, 0.7106], ["Al", 0.1522, 0.0649, 0.5559], ["O", 0.288, 0.6672, 0.7573], ["N", 0.2448, 0.5225, 0.357], ["O", 0.5965, 0.506, 0.0269], ["O", 0.8433, 0.5155, 0.9503], ["Al", 0.7827, 0.2982, 0.4815], ["O", 0.502, 0.752, 0.0302], ["O", 0.4259, 0.1652, 0.8085], ["O", 0.8556, 0.299, 0.0818], ["Al", 0.2228, 0.5282, 0.0406], ["Al", 0.5644, 0.4152, 0.5953], ["O", 0.613, 0.9923, 0.1718], ["O", 0.722, 0.6939, 0.0227], ["Al", 0.1359, 0.9125, 0.8902], ["O", 0.4293, 0.9297, 0.2618], ["O", 0.7102, 0.1578, 0.5028], ["Be", 0.4972, 0.2331, 0.0655], ["O", 0.6369, 0.9063, 0.8926], ["O", 0.4975, 0.3443, 0.1954], ["Be", 0.3845, 0.7736, 0.7234], ["Be", 0.5148, 0.1589, 0.6938], ["Be", 0.043, 0.4905, 0.6537], ["Al", 0.1102, 0.7468, 0.0839], ["Be", 0.3932, 0.7578, 0.4588], ["O", 0.6705, 0.5424, 0.2617], ["Be", 0.7618, 0.327, 0.7225], ["Al", 0.3651, 0.9647, 0.5883], ["O", 0.4223, 0.1398, 0.1405], ["N", 0.0116, 0.5981, 0.7515], ["O", 0.3982, 0.8142, 0.5858], ["O", 0.851, 0.8996, 0.028], ["Al", 0.8682, 0.6632, 0.7268], ["O", 0.1781, 0.2651, 0.9306], ["Al", 0.8845, 0.6704, 0.352]]}, "run_times": ["r²SCAN and HSE06 on the channel's crystal in our DFT code (4 atoms): 11 s on 16 vCPUs (Intel Xeon).", "melt, quench and vibrations of the glass with PET-MAD, 6 runs (137 atoms): 1,790 to 4,891 s each on 4 vCPUs (AMD EPYC, Intel Xeon).", "r²SCAN relaxation of the glass in our DFT code, 6 runs (137 atoms): 186 to 353 s each on 16 vCPUs (Intel Xeon).", "levels of the glass in our DFT code, once with HSE06 and twice with dielectric-dependent PBE0, 6 runs (137 atoms): 240 to 416 s each on 16 vCPUs (Intel Xeon).", "melt and quench of the insulator on the channel with PET-MAD, 10 runs (314 atoms): 966 to 2,227 s each on 16 vCPUs (AMD EPYC, Intel Xeon).", "r²SCAN relaxation of the stack in our DFT code, 10 runs (404 atoms): 318 to 654 s each on 16 vCPUs (Intel Xeon)."]}